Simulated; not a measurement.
{"formula": "Sc5Au4Al", "space_group": "P4/mmm", "property": "relaxed structure and formation energy", "method": {"name": "r²SCAN", "program": "our DFT code", "known_error": "On alloys and other crystals with few anions or none in our tests, it missed measured formation enthalpies by 0.05 eV per atom and volumes by 1.5% on average. Its competing phases and elements may have used any of our builds. Put on one zero, their energies agreed within 0.13 meV per atom in nine of ten, but about one magnetic run in fifty ended in another state."}, "notes": ["A learned potential took the relaxation's first steps, and DFT finished it. No distortion of lower symmetry was looked for, except any that an order of spins or orbitals brings, so the crystal may be unstable against one.", "The values with spin–orbit coupling rest on a further run, with no atom moved. All the others leave it out. In our tests on six compounds, our DFT code and VASP differed by 0.01 eV per atom on average in the coupling's effect on the formation energy.", "The hull is built from a list of measured and predicted phases of these elements, in the same method. Most of those were relaxed by a learned potential and then loosely by DFT, which in a few left the potential's cell as it was.", "In our tests the cohesive energies of 22 transition metals missed by 0.4 eV per atom on average, and a compound carries its elements' errors in proportion.", "The states at the Fermi level are averaged over about 0.1 eV.", "A label such as Sc1 counts that element's sites, in the structure's order.", "The formation energy is relative to hcp Sc (ferromagnetic in r²SCAN, unlike the real metal; the moments lower that metal by about 40 meV per Sc atom), fcc Au and fcc Al.", "Our list of phases has no other structure of this formula, so none was compared."], "structure": {"cell": {"a": 3.378, "c": 16.998}, "sites": [["Sc", "1a", 0, 0, 0], ["Sc", "2g", 0, 0, 0.2001], ["Sc", "2g", 0, 0, 0.3987], ["Au", "2h", 0.5, 0.5, 0.0986], ["Au", "2h", 0.5, 0.5, 0.3049], ["Al", "1d", 0.5, 0.5, 0.5]], "relaxed_in": "r²SCAN", "before_relaxation": {"source": "a calculated one from the Alexandria database", "space_group": "P4/mmm", "cell": {"a": 3.404, "c": 16.989}, "sites": [["Sc", "1a", 0, 0, 0], ["Sc", "2g", 0, 0, 0.2008], ["Sc", "2g", 0, 0, 0.3992], ["Au", "2h", 0.5, 0.5, 0.0996], ["Au", "2h", 0.5, 0.5, 0.3046], ["Al", "1d", 0.5, 0.5, 0.5]]}}, "values": {"formation_energy_eV_per_atom": -0.778, "energy_above_hull_meV_per_atom": 27, "cohesive_energy_eV_per_atom": 4.52, "band_gap_eV": 0.0, "states_at_fermi_level_per_eV_per_atom": 0.59, "unenhanced_sommerfeld_coefficient_mJ_per_K2_per_mol_of_atoms": 1.39, "density_g_per_cm3": 8.9, "volume_Å3_per_atom": 19.4, "magnetic_order": "none", "formation_energy_with_spin_orbit_eV_per_atom": -0.804, "band_gap_with_spin_orbit_eV": 0.0, "states_at_fermi_level_with_spin_orbit_per_eV_per_atom": 0.59, "dimensions_of_bonding": 3, "is_polar": false, "nearest_neighbours_Å": {"Sc–Au": 2.87, "Sc–Al": 2.95}, "neighbours": {"Sc1": "8 Au at 2.92 Å and 6 Sc (4 at 3.38 and 2 at 3.40 Å)", "Sc2": "8 Au (4 at 2.95 and 4 at 2.98 Å) and 6 Sc (1 at 3.37, 4 at 3.38 and 1 at 3.40 Å)", "Sc3": "4 Au at 2.87 Å, 4 Al at 2.95 Å and 6 Sc (1 at 3.37, 4 at 3.38 and 1 at 3.45 Å)", "Au1": "8 Sc (4 at 2.92 and 4 at 2.95 Å) and 5 Au (1 at 3.35 and 4 at 3.38 Å)", "Au2": "8 Sc (4 at 2.87 and 4 at 2.98 Å), 1 Al at 3.32 Å and 4 Au at 3.38 Å", "Al": "8 Sc at 2.95 Å and 2 Au at 3.32 Å"}, "shortest_distances_of_other_pairs_Å": {"Al–Al": 3.38}, "lowest_mixture_of_other_formulas": [{"formula": "ScAu", "space_group": "Cmcm", "share_of_atoms": 0.4, "formation_energy_eV_per_atom": -0.86, "structure_is_by_analogy": true}, {"formula": "Sc2Au", "space_group": "Pnma", "share_of_atoms": 0.3, "formation_energy_eV_per_atom": -0.715, "structure_is_from": "the Materials Project"}, {"formula": "ScAuAl", "space_group": "P-62c", "share_of_atoms": 0.3, "formation_energy_eV_per_atom": -0.824, "structure_is_from": "the Materials Project"}], "energy_above_that_mixture_meV_per_atom": 27}, "notes_on_the_results": {"notes": ["The ScAu in the mixture lies 5 meV per atom below a measured form, which is in space group Pm-3m (COD 1510291).", "The relaxed crystal is itself among the listed phases, one from Alexandria.", "No lower state came from starting with parallel or opposed spins."]}, "run_times": {"relaxation_and_ground_state": ["The learned potential PET-MAD, first guess at the structure, which DFT may not use (10 atoms): 11 s on 4 vCPUs (Intel Xeon).", "Our DFT code, r²SCAN single point, 10 runs (10 atoms): from 12 s (256 k-points, light settings) to 31 s (256 k-points, spin-polarised, light settings) on 4 vCPUs (AMD EPYC), summing to 3.4 min.", "Our DFT code, r²SCAN single point, 2 runs (20 atoms, 128 k-points, spin-polarised, light settings): 16 to 17 s each on 16 vCPUs (AMD EPYC).", "Our DFT code, r²SCAN relaxation, 2 runs (10 atoms): 8 s (256 k-points, 5 steps) and 13 s (484 k-points, 4 steps) on 16 vCPUs (AMD EPYC).", "Our DFT code, r²SCAN single point with band energies (10 atoms, 256 k-points, bands at 141 k-points): 10 s on 16 vCPUs (AMD EPYC).", "Our DFT code, r²SCAN single point with density of states (10 atoms, 98 k-points, 784-point k-mesh for the density of states): 19 s on 4 vCPUs (AMD EPYC).", "Our DFT code, r²SCAN+SOC single point with density of states (10 atoms, 98 k-points, 784-point k-mesh for the density of states): 23 s on 16 vCPUs (AMD EPYC).", "Together these used 39 vCPU-minutes."]}}